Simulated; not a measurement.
{"formula": "SrMg3Sn2", "space_group": "C2/m", "property": "plasma frequency and Fermi velocity", "method": {"name": "r²SCAN", "program": "The DFT code and BoltzTraP2 26.3.1", "known_error": "In our tests on 28 metals, its plasma frequencies missed the measured ones by 13% in the median and were mostly too high, most of all in the magnets Fe and FeSn, at 1.7 and 2.6 times the measured."}, "notes": ["BoltzTraP2 interpolated the bands from 946 irreducible k-points. The sums over the Fermi surface are at 300 K, without spin–orbit coupling. The plasma frequency is Drude's, unscreened. All electrons are taken to have one mean free path λ, which isn't calculated. Correlations that make electrons heavier are left out."], "values": {"plasma_frequency_eV": 2.52, "rms_fermi_velocity_1e5_m_per_s": 4.97, "resistivity_times_mean_free_path_1e-16_ohm_m2": 41.4, "lowest_plasma_frequency_eV": 1.06, "highest_plasma_frequency_eV": 3.18, "resistivity_times_mean_free_path_along_best_axis_1e-16_ohm_m2": 27.3, "resistivity_times_mean_free_path_along_worst_axis_1e-16_ohm_m2": 186}, "structure": {"cell": {"a": 18.898, "b": 4.605, "c": 11.585, "beta": 104.32}, "sites": [["Sr", "2a", 0, 0, 0], ["Sr", "4i", 0.1556, 0, 0.7052], ["Mg", "2d", 0, 0.5, 0.5], ["Mg", "4i", 0.0419, 0, 0.3497], ["Mg", "4i", 0.2116, 0, 0.3882], ["Mg", "4i", 0.324, 0, 0.0268], ["Mg", "4i", 0.3775, 0, 0.7891], ["Sn", "4i", 0.1974, 0, 0.134], ["Sn", "4i", 0.3562, 0, 0.5297], ["Sn", "4i", 0.4655, 0, 0.2098]], "relaxed_in": "r²SCAN", "starting_structure": "a calculated one from the Alexandria database"}, "ground_state": {"method": "r²SCAN", "program": "dft", "energy_above_hull_meV_per_atom": 35, "magnetic_order": "none"}, "notes_on_the_results": {"notes": ["The plasma frequency is 3.18 eV along b, 2.79 at 19° from [101] and 1.06 at 9° from [10−1], with a root mean square of 2.52. On their own k-mesh, these sums have 0.27 states per eV and atom at the Fermi level.", "The resistivity times λ is 27.3 × 10⁻¹⁶ Ω m² along b, 32.9 at 20° from [101] and 186 at 8° from [10−1], with a harmonic mean of 41.4."]}, "run_times": {"this_property": ["r²SCAN single point with band energies, 7 runs (18 atoms, 108 k-points): from 17 s (bands at 50 k-points) to 85 s (bands at 946 k-points) on 16 vCPUs, summing to 5.3 min.", "BoltzTraP2, band interpolation and Boltzmann transport, 4 runs (18 atoms, 8 bands): from 3 s (50 irreducible k-points) to 6 s (946 irreducible k-points) on 4 vCPUs (AMD EPYC), summing to 18 s.", "Together these used 86 vCPU-minutes."]}}